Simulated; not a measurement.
{"formula": "C16H18Cl2N2OZn", "space_group": "P-1", "property": "electric field gradients and quadrupole couplings", "method": {"name": "r²SCAN+rVV10", "program": "dft", "known_error": "In our tests on 74 crystals, 83 quadrupole couplings of various elements lay typically 10% from the measured ones, and within 25% four times in five, though small ones can be far off."}, "notes": ["The gradients are for atoms at rest. Vzz is the tensor's principal value of largest size. A coupling is the size of eQVzz/h, for the isotope's tabulated quadrupole moment Q (Stone, IAEA, INDC(NDS)-0833, 2021). A site's number counts its element's sites in the structure's order.", "Our tests had no ²H, and no ¹⁴N in a molecule. Where water or a CH₃, NH₃ or NH₄ group turns, a measured coupling is an average, and can be far smaller."], "caution": "Some of these results are doubtful; see the notes after them.", "structure": {"cell": {"a": 8.134, "b": 7.866, "c": 14.026, "alpha": 80.3, "beta": 85.1, "gamma": 68.34}, "sites": [["N", "2i", 0.1254, 0.0546, 0.3532], ["N", "2i", 0.1334, 0.8937, 0.1999], ["H", "2i", 0.0838, 0.3628, 0.7483], ["H", "2i", 0.0237, 0.6807, 0.4703], ["H", "2i", 0.1324, 0.5557, 0.2982], ["H", "2i", 0.1405, 0.0306, 0.7876], ["H", "2i", 0.1253, 0.1378, 0.018], ["H", "2i", 0.0623, 0.4112, 0.2406], ["H", "2i", 0.1531, 0.3769, 0.0832], ["H", "2i", 0.2568, 0.1869, 0.5907], ["H", "2i", 0.3245, 0.5071, 0.8347], ["H", "2i", 0.2518, 0.3691, 0.4926], ["H", "2i", 0.3149, 0.8101, 0.6718], ["H", "2i", 0.3201, 0.0408, 0.9486], ["H", "2i", 0.3096, 0.6496, 0.5322], ["H", "2i", 0.2023, 0.3749, 0.8976], ["H", "2i", 0.3305, 0.7689, 0.8977], ["H", "2i", 0.3317, 0.0387, 0.0742], ["H", "2i", 0.4536, 0.1844, 0.525], ["H", "2i", 0.4248, 0.3192, 0.9245], ["Zn", "2i", 0.3369, 0.8855, 0.2818], ["C", "2i", 0.019, 0.0274, 0.7619], ["C", "2i", 0.0312, 0.928, 0.6809], ["C", "2i", 0.0278, 0.7474, 0.5311], ["C", "2i", 0.0549, 0.553, 0.2388], ["C", "2i", 0.1288, 0.1433, 0.4254], ["C", "2i", 0.127, 0.6179, 0.1431], ["C", "2i", 0.1582, 0.7847, 0.1253], ["C", "2i", 0.1915, 0.8218, 0.6426], ["C", "2i", 0.1876, 0.7315, 0.5657], ["C", "2i", 0.173, 0.508, 0.0697], ["C", "2i", 0.2294, 0.8418, 0.0367], ["C", "2i", 0.2536, 0.0241, 0.0184], ["C", "2i", 0.2461, 0.5592, 0.981], ["C", "2i", 0.2712, 0.7276, 0.9656], ["C", "2i", 0.312, 0.222, 0.5197], ["C", "2i", 0.3013, 0.4345, 0.905], ["O", "2i", 0.2914, 0.1145, 0.4514], ["Cl", "2i", 0.4344, 0.5953, 0.3544], ["Cl", "2i", 0.4709, -0.0164, 0.7712]], "relaxed_in": "r²SCAN+rVV10", "starting_structure": "a measured one from the Crystallography Open Database"}, "values": {"sites": {"N1": {"Vzz_1e21_V_per_m2": -5.31, "asymmetry": 0.52, "isotope": "14N", "quadrupole_coupling_size_MHz": 2.62, "highest_NQR_line_MHz": 2.31}, "N2": {"Vzz_1e21_V_per_m2": -6.23, "asymmetry": 0.2, "isotope": "14N", "quadrupole_coupling_size_MHz": 3.08, "highest_NQR_line_MHz": 2.47}, "H1": {"Vzz_1e21_V_per_m2": 2.75, "asymmetry": 0.02, "isotope": "2H", "quadrupole_coupling_size_MHz": 0.19, "highest_NQR_line_MHz": 0.144}, "H2": {"Vzz_1e21_V_per_m2": 2.9, "asymmetry": 0.07, "isotope": "2H", "quadrupole_coupling_size_MHz": 0.2, "highest_NQR_line_MHz": 0.154}, "H3": {"Vzz_1e21_V_per_m2": 2.72, "asymmetry": 0.03, "isotope": "2H", "quadrupole_coupling_size_MHz": 0.188, "highest_NQR_line_MHz": 0.142}, "H4": {"Vzz_1e21_V_per_m2": 2.59, "asymmetry": 0.05, "isotope": "2H", "quadrupole_coupling_size_MHz": 0.179, "highest_NQR_line_MHz": 0.137}, "H5": {"Vzz_1e21_V_per_m2": 2.74, "asymmetry": 0.03, "isotope": "2H", "quadrupole_coupling_size_MHz": 0.189, "highest_NQR_line_MHz": 0.143}, "H6": {"Vzz_1e21_V_per_m2": 2.83, "asymmetry": 0.05, "isotope": "2H", "quadrupole_coupling_size_MHz": 0.196, "highest_NQR_line_MHz": 0.149}, "H7": {"Vzz_1e21_V_per_m2": 2.88, "asymmetry": 0.09, "isotope": "2H", "quadrupole_coupling_size_MHz": 0.199, "highest_NQR_line_MHz": 0.154}, "H8": {"Vzz_1e21_V_per_m2": 2.71, "asymmetry": 0.09, "isotope": "2H", "quadrupole_coupling_size_MHz": 0.187, "highest_NQR_line_MHz": 0.145}, "H9": {"Vzz_1e21_V_per_m2": 2.79, "asymmetry": 0.04, "isotope": "2H", "quadrupole_coupling_size_MHz": 0.193, "highest_NQR_line_MHz": 0.147}, "H10": {"Vzz_1e21_V_per_m2": 2.74, "asymmetry": 0.1, "isotope": "2H", "quadrupole_coupling_size_MHz": 0.19, "highest_NQR_line_MHz": 0.147}, "H11": {"Vzz_1e21_V_per_m2": 2.77, "asymmetry": 0.07, "isotope": "2H", "quadrupole_coupling_size_MHz": 0.191, "highest_NQR_line_MHz": 0.147}, "H12": {"Vzz_1e21_V_per_m2": 2.75, "asymmetry": 0.04, "isotope": "2H", "quadrupole_coupling_size_MHz": 0.19, "highest_NQR_line_MHz": 0.144}, "H13": {"Vzz_1e21_V_per_m2": 2.74, "asymmetry": 0.05, "isotope": "2H", "quadrupole_coupling_size_MHz": 0.189, "highest_NQR_line_MHz": 0.144}, "H14": {"Vzz_1e21_V_per_m2": 2.83, "asymmetry": 0.03, "isotope": "2H", "quadrupole_coupling_size_MHz": 0.195, "highest_NQR_line_MHz": 0.148}, "H15": {"Vzz_1e21_V_per_m2": 2.82, "asymmetry": 0.08, "isotope": "2H", "quadrupole_coupling_size_MHz": 0.195, "highest_NQR_line_MHz": 0.15}, "H16": {"Vzz_1e21_V_per_m2": 2.7, "asymmetry": 0.03, "isotope": "2H", "quadrupole_coupling_size_MHz": 0.187, "highest_NQR_line_MHz": 0.142}, "H17": {"Vzz_1e21_V_per_m2": 2.79, "asymmetry": 0.09, "isotope": "2H", "quadrupole_coupling_size_MHz": 0.193, "highest_NQR_line_MHz": 0.149}, "H18": {"Vzz_1e21_V_per_m2": 2.78, "asymmetry": 0.03, "isotope": "2H", "quadrupole_coupling_size_MHz": 0.192, "highest_NQR_line_MHz": 0.145}, "Zn": {"Vzz_1e21_V_per_m2": 5.67, "asymmetry": 0.32, "isotope": "67Zn", "quadrupole_coupling_size_MHz": 16.7, "highest_NQR_line_MHz": 4.92}, "C1": {"Vzz_1e21_V_per_m2": 3.83, "asymmetry": 0.32}, "C2": {"Vzz_1e21_V_per_m2": -2.52, "asymmetry": 0.84}, "C3": {"Vzz_1e21_V_per_m2": 2.09, "asymmetry": 0.5}, "C4": {"Vzz_1e21_V_per_m2": 0.84, "asymmetry": 0.31}, "C5": {"Vzz_1e21_V_per_m2": -2.61, "asymmetry": 0.42}, "C6": {"Vzz_1e21_V_per_m2": 2.51, "asymmetry": 0.42}, "C7": {"Vzz_1e21_V_per_m2": -2.41, "asymmetry": 0.72}, "C8": {"Vzz_1e21_V_per_m2": 2.98, "asymmetry": 0.17}, "C9": {"Vzz_1e21_V_per_m2": 4.49, "asymmetry": 0.18}, "C10": {"Vzz_1e21_V_per_m2": 2.27, "asymmetry": 0.27}, "C11": {"Vzz_1e21_V_per_m2": 2.79, "asymmetry": 0.32}, "C12": {"Vzz_1e21_V_per_m2": 0.84, "asymmetry": 0.7}, "C13": {"Vzz_1e21_V_per_m2": 3.25, "asymmetry": 0.25}, "C14": {"Vzz_1e21_V_per_m2": 2.41, "asymmetry": 0.2}, "C15": {"Vzz_1e21_V_per_m2": 5.2, "asymmetry": 0.11}, "C16": {"Vzz_1e21_V_per_m2": 0.76, "asymmetry": 0.31}, "O": {"Vzz_1e21_V_per_m2": 16.7, "asymmetry": 0.58, "isotope": "17O", "quadrupole_coupling_size_MHz": 10.3, "highest_NQR_line_MHz": 2.93}, "Cl1": {"Vzz_1e21_V_per_m2": 11.7, "asymmetry": 0.03, "Vzz_axis": "towards a neighbouring Zn", "isotope": "35Cl", "quadrupole_coupling_size_MHz": 23.2, "highest_NQR_line_MHz": 11.6}, "Cl2": {"Vzz_1e21_V_per_m2": 12.5, "asymmetry": 0.01, "Vzz_axis": "towards a neighbouring Zn", "isotope": "35Cl", "quadrupole_coupling_size_MHz": 24.7, "highest_NQR_line_MHz": 12.4}}}, "ground_state": {"method": "r²SCAN+rVV10", "program": "dft", "energy_above_hull_meV_per_atom": 174, "magnetic_order": "none"}, "notes_on_the_results": {"notes": ["By Löwdin's projections, Cl1's p orbital along the axis of Vzz holds 1.80 electrons, and the two across it 1.96 each on average; Cl2's p orbital along the axis of Vzz holds 1.78 electrons, and the two across it 1.96 each on average. These counts move charge from anions to cations, so they compare only between sites with like neighbours, and to about 0.03 electron. In our tests an imbalance of under 0.2 electron followed the gradient poorly.", "Where the asymmetry is near 1, Vzz's sign and axis say little.", "The remaining notes are on the crystal's structure and ground state.", "The crystal's relaxation moved far from the starting structure.", "Its volume ends 8% smaller and its cell's c ends 7% shorter than in the measured structure from which it began. The calculation leaves out thermal and zero-point expansion.", "In our tests on crystals of molecules, so narrow a gap in r²SCAN+rVV10 was typically 25 to 40% narrower than HSE06's, which may itself be too narrow."]}, "run_times": {"this_property": ["r²SCAN+rVV10 single point with electric field gradients (80 atoms, 60 k-points): 29 s on 16 vCPUs (AMD EPYC).", "r²SCAN+rVV10 single point (80 atoms, 60 k-points): 43 s on 16 vCPUs (AMD EPYC).", "Together these used 19 vCPU-minutes."]}}